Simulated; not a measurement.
{"formula": "Cs4ThMo4O16", "space_group": "P2/c", "property": "Bader charges", "method": {"name": "r²SCAN, with Bader's analysis of the density", "program": "our DFT code", "known_error": "In our tests on over 100 crystals, our DFT code's and VASP's mean charges of an element differed by 0.01 e in the median, and by about 0.3 e at most, in perchlorates, where our DFT code's match a calculation with all the electrons."}, "notes": ["Sites are numbered by element in the order of the structure's list, and are given only where an element's atoms differ by 0.05 e or more.", "A Bader charge is not an oxidation state: in a salt it's usually smaller, and in an alloy it also counts how the atoms share the space.", "Our own script averages the atoms' charges, and gives any maximum of the density on a bond between two like atoms of a non-metal or metalloid to those atoms.", "The values leave out spin–orbit coupling.", "The remaining notes are on the crystal's structure and ground state.", "In a wide-gap oxide of Ti, V, Nb, Ta, Mo or W, the gap in r²SCAN is typically 0 to 15% below the measured edge of absorption, by our tests."], "structure": {"cell": {"a": 12.74, "b": 6.637, "c": 11.504, "beta": 90.08}, "sites": [["Cs", "4g", 0.2105, 0.2493, 0.0823], ["Cs", "4g", 0.4491, 0.2361, 0.4172], ["Th", "2e", 0, 0.7553, 0.25], ["Mo", "4g", 0.0976, 0.2558, 0.4195], ["Mo", "4g", 0.3221, 0.2795, 0.7495], ["O", "4g", 0.0144, 0.4556, 0.3724], ["O", "4g", 0.0538, 0.1601, 0.5559], ["O", "4g", 0.098, 0.0591, 0.3144], ["O", "4g", 0.18, 0.319, 0.7502], ["O", "4g", 0.2239, 0.345, 0.4363], ["O", "4g", 0.3567, 0.0694, 0.6651], ["O", "4g", 0.3691, 0.2403, 0.8913], ["O", "4g", 0.3804, 0.4955, 0.69]], "relaxed_in": "r²SCAN", "starting_structure": "a measured one from the Crystallography Open Database"}, "values": {"mean_charges_e": {"Cs": 0.9, "Th": 2.93, "Mo": 2.7, "O": -1.08}, "charges_of_unlike_sites_e": {"O1": -1.11, "O2": -1.11, "O3": -1.1, "O4": -1.17, "O5": -0.98, "O6": -1.06, "O7": -1.06, "O8": -1.06}, "mean_basin_volumes_Å3": {"Cs": 35.2, "Th": 17.3, "Mo": 11.2, "O": 17.7}}, "ground_state": {"method": "r²SCAN", "program": "our DFT code", "energy_above_hull_meV_per_atom": 0, "magnetic_order": "none"}, "run_times": {"this_property": ["Our DFT code, r²SCAN single point with Bader charges (50 atoms, 48 k-points): 40 s on 16 vCPUs (AMD EPYC)."]}}